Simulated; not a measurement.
{"formula": "SrAu4Al8Si", "space_group": "P4mm", "property": "relaxed structure and formation energy", "method": {"name": "r²SCAN", "program": "our DFT code", "known_error": "On alloys and other crystals with few anions or none in our tests, it missed measured formation enthalpies by 0.05 eV per atom and volumes by 1.5% on average. Its competing phases and elements may have used one too. Put on one zero, their energies agreed within 0.13 meV per atom in nine of ten, but about one magnetic run in fifty ended in another state."}, "notes": ["A learned potential took the relaxation's first steps, and DFT finished it. No distortion of lower symmetry was looked for, except any that an order of spins or orbitals brings, so the crystal may be unstable against one.", "The values with spin–orbit coupling rest on a further run, with no atom moved. All the others leave it out. In our tests on six compounds, our DFT code and VASP differed by 0.01 eV per atom on average in the coupling's effect on the formation energy.", "The hull is built from a list of measured and predicted phases of these elements, in the same method. Most of those were relaxed by a learned potential and then loosely by DFT, which in a few left the potential's cell as it was.", "In our tests the cohesive energies of 22 transition metals missed by 0.4 eV per atom on average, and a compound carries its elements' errors in proportion.", "The states at the Fermi level are averaged over about 0.1 eV.", "A label such as Au1 counts that element's sites, in the structure's order."], "values": {"formation_energy_eV_per_atom": -0.525, "energy_above_hull_meV_per_atom": 13, "cohesive_energy_eV_per_atom": 4.02, "band_gap_eV": 0.0, "states_at_fermi_level_per_eV_per_atom": 0.27, "unenhanced_sommerfeld_coefficient_mJ_per_K2_per_mol_of_atoms": 0.63, "density_g_per_cm3": 7.04, "volume_Å3_per_atom": 18.87, "magnetic_order": "none", "formation_energy_with_spin_orbit_eV_per_atom": -0.563, "band_gap_with_spin_orbit_eV": 0.0, "states_at_fermi_level_with_spin_orbit_per_eV_per_atom": 0.26, "dimensions_of_bonding": 3, "is_polar": true, "nearest_neighbours_Å": {"Au–Si": 2.53, "Au–Al": 2.57, "Sr–Si": 3.25}, "neighbours": {"Sr": "4 Si at 3.25 Å, 4 Au at 3.31 Å and 8 Al (4 at 3.46 and 4 at 3.55 Å)", "Au1, Au2 and Au3": "8 Al at 2.57 to 2.62 Å [cube]", "Au4": "1 Si at 2.53 Å, 4 Al at 2.61 Å and 4 Sr at 3.31 Å", "Al1": "2 Au at 2.57 Å, 2 Si at 2.63 Å, 5 Al (1 at 2.93 and 4 at 3.02 Å) and 2 Sr at 3.46 Å", "Al2 and Al3": "4 Au at 2.59 to 2.62 Å and 6 Al at 2.93 to 3.02 Å", "Al4": "4 Au (2 at 2.60 and 2 at 2.61 Å), 5 Al (1 at 2.95 and 4 at 3.02 Å) and 2 Sr at 3.55 Å", "Si": "1 Au at 2.53 Å, 4 Al at 2.63 Å and 4 Sr at 3.25 Å"}, "lowest_mixture_of_other_formulas": [{"formula": "AuAl2", "space_group": "Fm-3m", "share_of_atoms": 0.643, "formation_energy_eV_per_atom": -0.483, "structure_is_from": "the Materials Project"}, {"formula": "SrAuAl2Si", "space_group": "I4mm", "share_of_atoms": 0.357, "formation_energy_eV_per_atom": -0.598, "structure_is_from": "our own calculations"}], "energy_above_that_mixture_meV_per_atom": -1}, "structure": {"cell": {"a": 4.277, "c": 14.438}, "sites": [["Sr", "1a", 0, 0, 0], ["Au", "1a", 0, 0, 0.2874], ["Au", "1a", 0, 0, 0.7009], ["Au", "1b", 0.5, 0.5, 0.4946], ["Au", "1b", 0.5, 0.5, 0.9075], ["Al", "2c", 0.5, 0, 0.1887], ["Al", "2c", 0.5, 0, 0.3915], ["Al", "2c", 0.5, 0, 0.5993], ["Al", "2c", 0.5, 0, 0.8037], ["Si", "1b", 0.5, 0.5, 0.0827]], "relaxed_in": "r²SCAN", "before_relaxation": {"source": "a calculated one, made by putting other elements into a structure from the Materials Project or the Crystallography Open Database and relaxing it with the learned potential PET-OMat", "space_group": "P4mm", "cell": {"a": 4.307, "c": 14.504}, "sites": [["Sr", "1a", 0, 0, 0], ["Au", "1a", 0, 0, 0.2875], ["Au", "1a", 0, 0, 0.6988], ["Au", "1b", 0.5, 0.5, 0.4934], ["Au", "1b", 0.5, 0.5, 0.9058], ["Al", "2c", 0.5, 0, 0.1875], ["Al", "2c", 0.5, 0, 0.3914], ["Al", "2c", 0.5, 0, 0.5966], ["Al", "2c", 0.5, 0, 0.8024], ["Si", "1b", 0.5, 0.5, 0.0816]]}}, "notes_on_the_results": {"notes": ["The formation energy is relative to fcc Sr (ferromagnetic in r²SCAN, unlike the real metal; the moments lower it by about 8 meV per atom), fcc Au, fcc Al and diamond Si.", "The crystal lies 13 meV per atom above another structure of this formula, one built by analogy with a form of SmAu₄Al₈Si, in space group I4/mmm. That structure has a formation energy of −0.539 eV per atom and 18.9 Å³ per atom, and is listed with 28 atoms in its primitive cell. On its own mesh of k-points, that structure's gap is zero in r²SCAN.", "No moments survive from a start with parallel spins."]}, "run_times": {"relaxation_and_ground_state": ["The learned potential PET-MAD, first guess at the structure, which DFT may not use (14 atoms): 13 s on 4 vCPUs (AMD EPYC).", "Our DFT code, r²SCAN single point, 4 runs (14 atoms): from 9 s (128 k-points, light settings) to 31 s (324 k-points) on 4 vCPUs (AMD EPYC), summing to 89 s.", "Our DFT code, r²SCAN relaxation, 2 runs (14 atoms, 5 steps): 14 s (144 k-points) and 20 s (324 k-points) on 16 vCPUs (AMD EPYC).", "Our DFT code, r²SCAN single point with band energies (14 atoms, 243 k-points, bands at 103 k-points): 21 s on 16 vCPUs (AMD EPYC).", "Our DFT code, r²SCAN single point with density of states (14 atoms, 98 k-points, 784-point k-mesh for the density of states): 16 s on 16 vCPUs (AMD EPYC).", "Our DFT code, r²SCAN+SOC single point with density of states (14 atoms, 98 k-points, 784-point k-mesh for the density of states): 73 s on 16 vCPUs (AMD EPYC).", "Together these used 45 vCPU-minutes."]}}